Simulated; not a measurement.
{"formula": "Cu7Te4", "space_group": "P-3m1", "property": "electric field gradients and quadrupole couplings", "method": {"name": "r²SCAN", "program": "dft", "known_error": "In our tests on 74 crystals, 83 quadrupole couplings of various elements lay typically 10% from the measured ones, and within 25% four times in five, though small ones can be far off."}, "notes": ["The gradients are for atoms at rest. Vzz is the tensor's principal value of largest size. A coupling is the size of eQVzz/h, for the isotope's tabulated quadrupole moment Q (Stone, IAEA, INDC(NDS)-0833, 2021). A site's number counts its element's sites in the structure's order.", "Spin–orbit coupling is left out, which can move the gradients at and beside Te. In our tests it moved some heavy elements' by next to nothing, and Bi's in Bi₂Se₃ by over half."], "caution": "Some of these results are doubtful; see the notes after them.", "values": {"sites": {"Cu1": {"Vzz_1e21_V_per_m2": -1.43, "asymmetry": 0.0, "Vzz_axis": "along c (towards a neighbouring Te)", "isotope": "63Cu", "quadrupole_coupling_size_MHz": 7.59, "highest_NQR_line_MHz": 3.8}, "Cu2": {"Vzz_1e21_V_per_m2": -1.54, "asymmetry": 0.36, "Vzz_axis": "at 65° to its shortest bond (to Cu)", "isotope": "63Cu", "quadrupole_coupling_size_MHz": 8.2, "highest_NQR_line_MHz": 4.19}, "Cu3": {"Vzz_1e21_V_per_m2": 2.7, "asymmetry": 0.06, "Vzz_axis": "at 27° to its shortest bond (to Cu)", "isotope": "63Cu", "quadrupole_coupling_size_MHz": 14.4, "highest_NQR_line_MHz": 7.19}, "Te1": {"Vzz_1e21_V_per_m2": -8.49, "asymmetry": 0.0}, "Te2": {"Vzz_1e21_V_per_m2": -8.28, "asymmetry": 0.24}}}, "structure": {"cell": {"a": 8.283, "c": 7.301}, "sites": [["Cu", "2d", "1/3", "2/3", 0.1413], ["Cu", "6i", 0.1735, 0.8265, 0.5721], ["Cu", "6i", 0.4865, 0.5135, 0.3296], ["Te", "2d", "1/3", "2/3", 0.7654], ["Te", "6i", 0.152, 0.848, 0.2172]], "relaxed_in": "r²SCAN", "starting_structure": "a calculated one from the Open Quantum Materials Database"}, "ground_state": {"method": "r²SCAN", "program": "dft", "energy_above_hull_meV_per_atom": 0, "magnetic_order": "none"}, "notes_on_the_results": {"notes": ["By Löwdin's projections, Cu1's d orbitals hold 9.82 electrons, and dxy + dx²−y² − (dxz + dyz)/2 − dz² is −0.07, with z along the axis of Vzz; Cu2's d orbitals hold 9.81 electrons, and dxy + dx²−y² − (dxz + dyz)/2 − dz² is +0.01, with z along the axis of Vzz; Cu3's d orbitals hold 9.81 electrons, and dxy + dx²−y² − (dxz + dyz)/2 − dz² is −0.05, with z along the axis of Vzz. These counts move charge from anions to cations, so they compare only between sites with like neighbours, and to about 0.03 electron. A positive imbalance makes Vzz more positive, but uneven p orbitals, which aren't counted, often outweigh it.", "At Te1 and Te2, a coarser mesh of k-points may change the gradient by up to a quarter, or by 0.04 × 10²¹ V/m² where it is small.", "The remaining notes are on the crystal's structure and ground state.", "Learned potentials relaxed some other structures of this formula and put them higher, and DFT didn't calculate them, so one may still be lower."]}, "run_times": {"this_property": ["r²SCAN single point with electric field gradients, 2 runs (22 atoms): 16 s (243 k-points) and 51 s (576 k-points) on 16 vCPUs (Intel Xeon).", "r²SCAN single point (22 atoms, 243 k-points): 29 s on 16 vCPUs (Intel Xeon).", "Together these used 26 vCPU-minutes."]}}